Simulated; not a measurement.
{"formula": "NiCrTe4", "space_group": "C2/m", "property": "electric field gradients and quadrupole couplings", "method": {"name": "r²SCAN+rVV10", "program": "our DFT code", "known_error": "In our tests on 74 crystals, none a known magnet or with a U, 83 quadrupole couplings lay typically 10% from the measured ones, but small ones can be far off, and in four salts with nearly degenerate d orbitals Fe's Mössbauer splittings were mostly 1.6 to 3 times too large."}, "notes": ["The gradients are for atoms at rest. Vzz is the tensor's principal value of largest size. A coupling is the size of eQVzz/h, for the isotope's tabulated quadrupole moment Q (Stone, IAEA, INDC(NDS)-0833, 2021). A site's number counts its element's sites in the structure's order.", "Spin–orbit coupling is left out, which can move the gradients at and beside Te. In our tests it moved some heavy elements' by next to nothing, and Bi's in Bi₂Se₃ by over half.", "The gradient at Ni is less sure than the known error says. In our repeats of gradients over 0.3 × 10²¹ V/m² that passed our other checks, our DFT code's and VASP's sizes differed by over a quarter at 17 of 48 sites of Ni and 12 of 44 of Ir, against 4% of all others.", "The gradients are those of the magnetic state, whose order, uneven filling of the orbitals or slight distortion can give a site a gradient or an asymmetry that the structure's symmetry forbids. Where it makes a site's atoms differ, the largest is given. An NQR line leaves out the hyperfine field of that order, which would split it.", "The remaining notes are on the crystal's structure and ground state.", "r²SCAN+rVV10 can give a metal moments that are too large, or that the real one lacks, and can choose the wrong order."], "caution": "Some of these results are doubtful; see the notes after them.", "values": {"sites": {"Ni": {"Vzz_1e21_V_per_m2": 0.84, "asymmetry": 0.84, "isotope": "61Ni", "quadrupole_coupling_size_MHz": 3.3, "highest_NQR_line_MHz": 1.83}, "Cr": {"Vzz_1e21_V_per_m2": 1.25, "asymmetry": 0.23, "Vzz_axis": "at 66° to its shortest bond (to Te)", "isotope": "53Cr", "quadrupole_coupling_size_MHz": 4.53, "highest_NQR_line_MHz": 2.29}, "Te1": {"Vzz_1e21_V_per_m2": 27.8, "asymmetry": 0.01}, "Te2": {"Vzz_1e21_V_per_m2": -24.8, "asymmetry": 0.35}}}, "structure": {"cell": {"a": 13.223, "b": 3.857, "c": 6.712, "beta": 119.64}, "sites": [["Ni", "2a", 0, 0, 0], ["Cr", "2d", 0, 0.5, 0.5], ["Te", "4i", 0.1248, 0, 0.7967], ["Te", "4i", 0.381, 0, 0.7281]], "relaxed_in": "r²SCAN+rVV10", "starting_structure": "a calculated one, made by putting other elements into a structure from the Materials Project or the Crystallography Open Database and relaxing it with the learned potential PET-OMat"}, "ground_state": {"method": "r²SCAN+rVV10", "program": "our DFT code", "energy_above_hull_meV_per_atom": 37, "magnetic_order": "antiferromagnetic"}, "notes_on_the_results": {"notes": ["By Löwdin's projections, Cr's d orbitals hold 4.97 electrons, and dxy + dx²−y² − (dxz + dyz)/2 − dz² is +0.04, with z along the axis of Vzz. These counts move charge from anions to cations, so they compare only between sites with like neighbours, and to about 0.03 electron. A positive imbalance makes Vzz more positive, but uneven p orbitals, which aren't counted, often outweigh it.", "At Ni, Te1 and Te2, a coarser mesh of k-points may change the gradient by up to a quarter, or by 0.04 × 10²¹ V/m² where it is small.", "Where the asymmetry is near 1, Vzz's sign and axis say little."]}, "run_times": {"this_property": ["Our DFT code, r²SCAN+rVV10 single point with electric field gradients, 2 runs (12 atoms, spin-polarised): 55 s (400 k-points) and 80 s (735 k-points) on 16 vCPUs (AMD EPYC).", "Our DFT code, r²SCAN+rVV10 single point (12 atoms, 400 k-points, spin-polarised): 66 s on 16 vCPUs (AMD EPYC).", "Together these used 54 vCPU-minutes."]}}